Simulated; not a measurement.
{"formula": "HgFeCl2", "space_group": "C2/m", "property": "magnetocrystalline anisotropy and orbital moments", "method": {"name": "r²SCAN with spin–orbit coupling, by second variation with a local stand-in for r²SCAN's exchange–correlation kernel in the spins' response", "program": "dft", "known_error": "On insulators with first-row d³ or high-spin d⁵ ions in our tests, it missed the measured anisotropy by up to 0.35 meV per magnetic atom."}, "notes": ["These values belong to the calculated collinear order, which may well not be the real one, and another order would have others.", "The finest k-mesh has 1,728 points, with 114 empty bands and a smearing of 0.1 eV.", "The remaining notes are on the crystal's structure and ground state.", "In our tests on five chlorides and bromides, the gap in r²SCAN with a U was up to 1.5 eV too narrow.", "r²SCAN+U+rVV10 can choose the wrong magnetic order, or give one to a crystal that really has none."], "caution": "Some of these results are doubtful; see the notes after them.", "values": {"anisotropy_constant_MJ_per_m3": null}, "structure": {"cell": {"a": 6.204, "b": 3.506, "c": 9.25, "beta": 102.73}, "sites": [["Hg", "2a", 0, 0, 0], ["Fe", "2d", 0, 0.5, 0.5], ["Cl", "4i", 0.2165, 0, 0.6551]], "relaxed_in": "r²SCAN+U+rVV10 (U = 2.5 eV on Fe)", "starting_structure": "a calculated one from the Alexandria database"}, "ground_state": {"method": "r²SCAN+U+rVV10", "program": "dft", "energy_above_hull_meV_per_atom": 60, "magnetic_order": "antiferromagnetic", "kind_of_order_is_decided_in_this_method": false}, "notes_on_the_results": {"notes": ["None of the figures below is given as a value, since r²SCAN loses the gap that the crystal has in its ground state.", "Spin–orbit coupling is added to the collinear state by second variation. In r²SCAN the spin moments within atomic spheres are Fe ±3.54, Cl ±0.13 μB. This calculation leaves out the U, so its moments and gap differ from the ground state's.", "The easiest direction comes out as [1 0 0.60]. Spins along [1 0 −0.80] cost 0.69 meV per magnetic atom more, and along b, the hardest, 0.88. The barrier between the first two is K = 1.12 MJ/m³, to within about 0.01 from the k-points and their smearing.", "Orbital moments within atomic spheres, in second variation, with the spins along [1 0 0.60] and then along [1 0 −0.80], and positive where parallel to the atom's spin: Fe 0.063 and 0.045 μB.", "In the calculated order, spins are parallel out to 7.13 Å, and opposed in all of the Fe–Fe pairs at 9.25 Å and in none at 9.30 Å. The real crystal's pattern can be another.", "The remaining notes are on the crystal's structure and ground state.", "The crystal's structure is within 0.1 Å of space group R-3m.", "The magnetic order is undecided, since the lowest states are too close to rank with confidence."]}, "run_times": {"this_property": ["r²SCAN single point with force-theorem magnetic anisotropy (8 atoms, 100 k-points, spin-polarised): 6.5 min on 4 vCPUs (Intel Xeon).", "r²SCAN single point with force-theorem magnetic anisotropy, 2 runs (8 atoms, 216 k-points, spin-polarised): 69 s and 5.1 min (1,728-point k-mesh for the non-self-consistent bands) on 16 vCPUs.", "r²SCAN single point with force-theorem magnetic anisotropy, stopped by an error, 2 runs (8 atoms, 216 k-points, spin-polarised): 1.7 min and 10 min (1,728-point k-mesh for the non-self-consistent bands) on 16 vCPUs (Intel Xeon).", "pymatgen, Ewald sums of magnetic dipoles: 1 s on 4 vCPUs (AMD EPYC).", "Together these used 5.3 vCPU-hours."]}}